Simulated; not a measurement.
{"material": "amorphous SiO₂/largely crystalline HfO₂ with an oxide layer of 75% P and 25% Nd", "family": "dipole layers between amorphous silica and largely crystalline hafnia", "design": {"dopant": "P", "codopant": "Nd", "share": 25}, "added_cations_1e14_per_cm2": {"Nd": 1.81, "P": 5.44}, "method": "Learned potentials made this structure. NEP89 quenched the two films, and PET-MAD relaxed them, and then, with every mass set to 25 u, melted the middle of the stack at 5000 K, held it at 3200 K for 4.5 ps, cooled it to 1400 K in 9 ps and then to 100 K, and relaxed it. r²SCAN in our DFT code at 500 eV (PAW, Γ point, dipole correction) then relaxed it for up to 12 steps, towards 0.12 eV/Å. Atoms tagged 0 stayed where the potentials put them, and those tagged 2 moved as one body. The undoped stacks' and crystalline oxides' values were calculated beforehand in our DFT code, with the same PAW files. A threshold shift is the vacuum step of a blank, which is the same stack with a layer of HfO₂, less this stack's. The learned potential is poor for open 4f shells, so it melted La in place of Nd, and only the DFT relaxation tells the two apart. There Nd is trivalent, with its 4f electrons held in the core, so their levels are left out of the gap. In trials with P alone, no chain of bonds joined the silica to the hafnia in 3 of 16 cells. The shift of such a cell is that of two separate faces with the oxide between them, and not of a bonded gate stack.", "check_against_measurements": "This method missed its check: for six elements, differences between mean shifts were 0.32 V off, where 0.25 was allowed and predicting no change gives 0.44. That supports a large change's direction, and not its size. The other quantities are unchecked. No measured shift was compared for Nd. No measured shift was compared for P.", "limits": "There is no silicon channel, gate metal or fixed charge, and the layer was put at the interface by hand. The potentials have no explicit long-range electrostatics. PET-MAD's energies favour large dipoles more than r²SCAN's do, so it probably exaggerates differences between layers. The slab's free faces can set its gap. The melt's height is fixed by an assumed volume for each oxide, which the added thickness mostly repeats.", "note": "This is one small glass. Its step scatters from glass to glass by 0.6 to 1.2 V, depending on the layer, so only the mean of many is a prediction. A state's shares are as our DFT code divides it among the atoms, and another division would give other shares.", "caution": "Some of these results are doubtful; see the notes after them.", "zero_of_the_shifts": "The blank only adds HfO₂ to HfO₂, which should shift nothing, yet its vacuum step lies 0.26 ± 0.05 V from that of the stack with no layer, for an unknown cause. So the zero of these shifts is unsure by about that much, and those from the blank were mostly more negative than the measured ones.", "threshold_shift_of_all_cells_V": {"mean": -0.706, "standard_error": 0.099, "cells": 126, "mean_from_the_stack_with_no_layer": -0.432}, "r2SCAN": {"vacuum_step_hafnia_less_silica_eV": -0.591, "slab_gap_eV": 4.237, "highest_filled_state_shares": {"Si": 0.0, "O": 0.96, "Hf": 0.04, "Nd": 0.0, "P": 0.0}, "lowest_empty_state_shares": {"Si": 0.0, "O": 0.4, "Hf": 0.54, "Nd": 0.05, "P": 0.01}, "threshold_shift_V": -1.025, "largest_force_left_eV_per_angstrom": 0.184, "dopants": {"Nd": {"effective_coordination_number": 4.7, "oxygen_bond_angstrom": 2.36, "share_of_its_oxygens_on_Si": 0.3, "share_of_its_oxygens_on_Hf": 0.3}, "P": {"effective_coordination_number": 3.91, "oxygen_bond_angstrom": 1.538, "share_of_its_oxygens_on_Si": 0.09, "share_of_its_oxygens_on_Hf": 0.65}}, "Si_O_Si_bridges": 46, "oxygens_on_one_Si": 4, "O_O_bonds": 0}, "structure_from_the_learned_potentials": {"cell_angstrom": [10.5, 10.5, 30.0], "elements": "Si O Si O O O O O O Si O O O O Si Si O Si O Si O O O O Si O Si Si O O Si O O Si Si Si O O O Si O Si O O O Si Si Si Si O O O O O O O O O O O Si Si O O Si O O Si O O O O Hf O O O O O O O O O O O Hf Hf Hf O Hf O O O O O Hf Hf O O Hf O Hf O O O Hf O O O O Hf Hf O O Hf O O O O Hf Hf O O Hf Hf O O Hf O O Hf O O O Hf Hf O O O Hf O Hf O Hf O O Nd P O O O O O O P O O P O O P O Nd O P O O P O O O", "tags": "11101010110010101110000110000110000010011010110111100110111000100001110011112122211211121222111221212222121122212221211121121112211112211221222211111111111111111111111111", "positions_angstrom": [[5.215, 9.815, 11.266], [10.298, 0.867, 10.143], [2.368, 8.849, 11.304], [9.895, 1.526, 6.14], [6.112, 3.145, 12.35], [2.95, 8.216, 5.417], [2.733, 8.848, 9.732], [3.954, 6.67, 8.842], [6.812, 4.008, 14.664], [10.415, 0.288, 11.665], [7.539, 0.433, 5.371], [5.524, 9.154, 5.342], [1.711, 7.383, 11.598], [8.316, 4.594, 7.783], [7.877, 9.234, 11.401], [4.426, 3.384, 8.665], [2.876, 1.27, 13.186], [7.244, 4.256, 8.974], [1.843, 2.226, 10.691], [0.412, 2.685, 6.682], [1.203, 8.597, 7.329], [1.874, 0.763, 8.307], [1.94, 2.366, 6.266], [7.516, 5.484, 9.998], [8.325, 6.07, 11.259], [10.326, 4.081, 6.118], [7.068, 9.426, 5.813], [8.041, 10.284, 8.412], [0.317, 2.795, 8.311], [5.275, 8.801, 10.0], [1.809, 2.176, 12.382], [9.375, 7.399, 7.363], [2.1, 6.208, 6.912], [9.219, 7.242, 5.745], [4.06, 9.236, 6.072], [2.875, 1.327, 7.117], [0.246, 1.492, 12.7], [3.12, 4.274, 8.337], [8.546, 5.795, 5.42], [6.458, 4.496, 13.168], [6.478, 9.453, 12.211], [1.636, 7.568, 6.139], [8.071, 7.652, 11.33], [5.764, 4.244, 8.312], [7.151, 2.901, 9.959], [5.86, 2.47, 10.898], [8.265, 1.59, 6.248], [4.084, 8.272, 9.042], [0.642, 6.769, 10.506], [4.53, 3.121, 10.25], [7.726, 9.971, 9.953], [0.289, 7.352, 5.212], [3.415, 0.221, 6.073], [9.944, 5.9, 11.174], [1.244, 9.879, 11.735], [9.588, 9.929, 8.076], [7.738, 5.295, 12.572], [5.447, 0.891, 10.955], [9.113, 9.967, 12.127], [7.849, 1.303, 7.827], [10.303, 8.498, 8.126], [2.657, 5.803, 8.386], [1.46, 5.868, 9.464], [7.112, 9.356, 7.445], [8.732, 4.411, 6.239], [4.313, 8.902, 7.623], [8.168, 8.371, 5.211], [0.984, 1.703, 9.371], [3.787, 9.396, 12.013], [10.479, 8.019, 9.674], [4.19, 2.051, 7.763], [7.878, 3.098, 5.746], [2.728, 4.882, 16.966], [7.594, 8.549, 20.98], [0.916, 8.22, 20.838], [4.333, 5.95, 21.051], [0.806, 4.248, 24.788], [4.338, 3.176, 20.197], [4.307, 4.248, 24.788], [0.807, 9.497, 24.788], [9.559, 1.839, 22.779], [4.222, 0.693, 21.131], [3.815, 1.015, 16.397], [7.807, 9.496, 24.788], [6.156, 7.104, 20.667], [2.727, 2.027, 20.733], [5.992, 1.896, 20.706], [4.308, 9.496, 24.788], [2.76, 7.276, 20.578], [6.058, 9.814, 22.968], [6.056, 1.841, 22.779], [9.558, 9.813, 22.968], [5.84, 0.635, 19.098], [4.402, 8.444, 20.638], [5.51, 4.265, 18.792], [2.556, 8.346, 24.359], [4.304, 7.056, 24.726], [4.277, 5.884, 17.66], [9.558, 3.097, 24.361], [8.679, 2.901, 15.842], [4.308, 5.682, 23.258], [7.809, 4.247, 24.789], [7.81, 7.055, 24.729], [4.309, 1.807, 24.735], [9.367, 7.56, 20.758], [2.557, 4.566, 22.97], [9.434, 7.067, 18.869], [9.395, 9.647, 15.56], [9.558, 4.561, 22.966], [6.058, 3.096, 24.362], [9.558, 8.346, 24.36], [7.624, 0.74, 21.075], [0.807, 7.055, 24.732], [4.309, 0.434, 23.263], [2.552, 7.092, 22.775], [2.57, 8.724, 19.025], [0.808, 1.806, 24.734], [6.4, 6.068, 18.88], [5.827, 7.289, 17.263], [9.814, 6.159, 17.235], [2.559, 1.844, 22.78], [4.537, 8.804, 17.091], [7.612, 9.997, 19.515], [2.557, 3.098, 24.363], [6.879, 3.388, 19.819], [1.219, 0.651, 20.906], [0.918, 9.799, 19.515], [6.059, 4.564, 22.97], [6.058, 7.09, 22.776], [4.429, 9.647, 18.942], [8.038, 10.326, 17.524], [1.424, 3.47, 20.136], [7.863, 6.068, 21.182], [7.809, 0.432, 23.261], [0.807, 5.683, 23.259], [6.199, 8.549, 18.95], [1.382, 9.692, 15.176], [7.808, 1.805, 24.73], [0.809, 0.434, 23.262], [0.606, 5.686, 20.977], [7.81, 5.681, 23.259], [9.561, 7.089, 22.777], [6.057, 8.347, 24.358], [2.559, 9.818, 22.971], [9.523, 9.52, 19.8], [3.67, 9.954, 14.613], [0.326, 9.291, 16.191], [0.29, 7.778, 16.436], [2.043, 5.651, 19.0], [3.924, 3.25, 17.639], [5.672, 6.528, 15.381], [1.539, 3.564, 13.16], [6.862, 9.926, 15.273], [0.885, 4.827, 19.72], [3.486, 5.268, 15.139], [10.272, 4.657, 18.71], [3.118, 1.928, 17.35], [1.858, 2.637, 16.789], [6.534, 3.671, 17.08], [7.585, 3.928, 16.024], [5.122, 5.46, 13.24], [0.368, 3.018, 14.95], [0.831, 5.091, 16.284], [7.902, 9.504, 16.24], [0.516, 10.088, 17.478], [3.817, 7.532, 14.043], [4.48, 6.253, 14.463], [7.765, 7.993, 16.646], [2.868, 1.14, 18.682], [8.245, 5.305, 16.297]]}, "structure_after_r2SCAN": {"cell_angstrom": [10.5, 10.5, 30.0], "elements": "Si O Si O O O O O O Si O O O O Si Si O Si O Si O O O O Si O Si Si O O Si O O Si Si Si O O O Si O Si O O O Si Si Si Si O O O O O O O O O O O Si Si O O Si O O Si O O O O Hf O O O O O O O O O O O Hf Hf Hf O Hf O O O O O Hf Hf O O Hf O Hf O O O Hf O O O O Hf Hf O O Hf O O O O Hf Hf O O Hf Hf O O Hf O O Hf O O O Hf Hf O O O Hf O Hf O Hf O O Nd P O O O O O O P O O P O O P O Nd O P O O P O O O", "tags": "11101010110010101110000110000110000010011010110111100110111000100001110011112122211211121222111221212222121122212221211121121112211112211221222211111111111111111111111111", "positions_angstrom": [[5.252, 9.861, 11.203], [10.309, 0.908, 10.146], [2.383, 8.916, 11.292], [9.895, 1.526, 6.14], [6.101, 3.213, 12.325], [2.95, 8.216, 5.417], [2.734, 8.857, 9.714], [3.954, 6.67, 8.842], [6.708, 4.21, 14.592], [10.449, 0.383, 11.689], [7.539, 0.433, 5.371], [5.524, 9.154, 5.342], [1.743, 7.436, 11.594], [8.316, 4.594, 7.783], [7.91, 9.292, 11.43], [4.426, 3.384, 8.665], [3.026, 1.467, 13.008], [7.244, 4.311, 8.978], [1.87, 2.309, 10.614], [0.412, 2.685, 6.682], [1.203, 8.597, 7.329], [1.874, 0.763, 8.307], [1.94, 2.366, 6.266], [7.533, 5.581, 9.956], [8.37, 6.131, 11.225], [10.326, 4.081, 6.118], [7.068, 9.426, 5.813], [8.041, 10.284, 8.412], [0.317, 2.795, 8.311], [5.291, 8.801, 9.976], [1.866, 2.319, 12.307], [9.375, 7.399, 7.363], [2.1, 6.208, 6.912], [9.219, 7.242, 5.745], [4.06, 9.236, 6.072], [2.875, 1.327, 7.117], [0.339, 1.608, 12.667], [3.12, 4.274, 8.337], [8.546, 5.795, 5.42], [6.475, 4.603, 13.054], [6.477, 9.484, 12.186], [1.636, 7.568, 6.139], [8.127, 7.708, 11.39], [5.764, 4.244, 8.312], [7.188, 2.974, 9.969], [5.891, 2.514, 10.883], [8.265, 1.59, 6.248], [4.085, 8.27, 9.042], [0.682, 6.81, 10.508], [4.544, 3.128, 10.243], [7.74, 9.964, 9.95], [0.289, 7.352, 5.212], [3.415, 0.221, 6.073], [9.984, 5.939, 11.17], [1.239, 9.919, 11.714], [9.588, 9.929, 8.076], [7.842, 5.278, 12.507], [5.545, 0.928, 10.903], [9.12, 10.085, 12.137], [7.849, 1.303, 7.827], [10.303, 8.498, 8.126], [2.657, 5.803, 8.386], [1.467, 5.89, 9.46], [7.112, 9.356, 7.445], [8.732, 4.411, 6.239], [4.313, 8.902, 7.623], [8.168, 8.371, 5.211], [0.994, 1.722, 9.363], [3.794, 9.56, 11.917], [10.486, 8.036, 9.67], [4.19, 2.051, 7.763], [7.878, 3.098, 5.746], [2.854, 5.373, 16.681], [7.772, 9.069, 20.596], [1.132, 8.746, 20.471], [4.543, 6.456, 20.658], [1.005, 4.761, 24.424], [4.493, 3.656, 19.826], [4.507, 4.761, 24.424], [1.006, 10.01, 24.425], [9.758, 2.352, 22.415], [4.41, 1.201, 20.767], [3.939, 1.488, 16.043], [8.007, 10.009, 24.424], [6.371, 7.593, 20.29], [2.902, 2.531, 20.378], [6.184, 2.373, 20.356], [4.508, 10.009, 24.424], [2.968, 7.795, 20.21], [6.257, 10.327, 22.605], [6.255, 2.354, 22.415], [9.758, 10.326, 22.604], [6.048, 1.124, 18.715], [4.615, 8.955, 20.241], [5.688, 4.751, 18.501], [2.756, 8.859, 23.995], [4.503, 7.569, 24.362], [4.432, 6.403, 17.335], [9.758, 3.61, 23.997], [8.704, 2.983, 15.452], [4.507, 6.194, 22.894], [8.009, 4.76, 24.425], [8.009, 7.568, 24.365], [4.508, 2.32, 24.371], [9.577, 8.097, 20.423], [2.756, 5.079, 22.606], [9.547, 7.489, 18.588], [9.66, 9.897, 15.192], [9.758, 5.074, 22.602], [6.257, 3.609, 23.998], [9.758, 8.859, 23.996], [7.828, 1.245, 20.687], [1.007, 7.568, 24.369], [4.508, 0.947, 22.899], [2.751, 7.605, 22.411], [2.77, 9.23, 18.652], [1.008, 2.319, 24.37], [6.609, 6.544, 18.488], [5.971, 7.73, 16.89], [9.851, 6.661, 16.911], [2.759, 2.357, 22.416], [4.685, 9.267, 16.683], [7.808, 10.471, 19.142], [2.757, 3.611, 23.999], [7.021, 3.968, 19.633], [1.397, 1.152, 20.556], [1.126, 10.318, 19.152], [6.258, 5.077, 22.606], [6.258, 7.602, 22.413], [4.629, 10.142, 18.539], [8.276, 10.55, 17.126], [1.599, 3.996, 19.818], [8.058, 6.594, 20.828], [8.008, 0.944, 22.897], [1.006, 6.196, 22.895], [6.383, 9.022, 18.524], [1.649, 9.92, 14.868], [8.007, 2.318, 24.367], [1.008, 0.947, 22.898], [0.758, 6.21, 20.622], [8.009, 6.194, 22.895], [9.76, 7.602, 22.413], [6.257, 8.86, 23.994], [2.758, 10.331, 22.607], [9.731, 10.012, 19.408], [3.852, 10.284, 14.416], [0.585, 9.67, 15.905], [0.558, 8.207, 16.342], [2.205, 6.161, 18.663], [4.099, 3.739, 17.263], [5.894, 6.833, 15.061], [1.609, 3.762, 12.972], [7.081, 9.935, 14.964], [1.038, 5.337, 19.38], [3.656, 5.613, 14.871], [10.445, 5.135, 18.357], [3.266, 2.434, 16.98], [2.003, 3.152, 16.427], [6.841, 3.97, 16.979], [7.738, 4.103, 15.771], [5.245, 5.7, 12.973], [0.368, 3.729, 14.79], [0.971, 5.625, 15.959], [8.206, 9.671, 15.888], [0.735, 10.619, 17.088], [4.021, 7.852, 13.788], [4.665, 6.563, 14.18], [8.17, 8.135, 16.314], [3.0, 1.662, 18.318], [8.583, 5.411, 15.844]]}, "notes_on_the_results": {"known_limit": "Where our DFT code holds a lanthanide's 4f shell in the core, it uses pslibrary's PAW files with an added f projector. That projector was set by agreement with VASP, so a repeat in VASP isn't wholly independent. "}, "run_times": ["melt and quench of 2 cells with the learned potential PET-MAD, 64 runs (170 atoms): 2,519 to 5,143 s each on 4 vCPUs (AMD EPYC, Intel Xeon).", "r²SCAN relaxation in our DFT code, 127 runs (170 atoms): 147 to 1,183 s each on 16 vCPUs (AMD EPYC, Intel Xeon).", "HSE06 single point in our DFT code, 4 runs (170 atoms): 701 to 963 s each on 16 vCPUs (Intel Xeon).", "r²SCAN relaxation in our DFT code (170 atoms): 905 s on 16 vCPUs (Intel Xeon)."]}